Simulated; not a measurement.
{"formula": "C4H9N4Sb", "space_group": "P-1", "property": "orbital make-up of the electronic states", "method": {"name": "r²SCAN+rVV10, with Löwdin's projections of the states", "program": "our DFT code", "known_error": "In our tests on 61 crystals, our DFT code and VASP agreed within 0.05 eV on a centre and 1 point on a share nine times in ten, but another choice of orbitals often changes a share by 10 to 60% of itself, and typically moves a centre by 0.1 eV, or by 0.3 for an early metal's d and 0.7 for a metal's p."}, "notes": ["Our DFT code projects the states on free atoms' orbitals, made orthogonal by Löwdin's method, and our own script averages over energy, so counts and shares are approximate.", "A shell's centre is the mean energy of the middle 80% of its filled states, over all its element's atoms, and its marks are the means around their 10% and 90% points. Its count includes its share of the bonds, so a formally empty shell has one too.", "What a shell has below the lowest energy that is counted, as in the 2s bands of N, O and F, is left out, so its count can be short.", "Energies are from the valence-band top, and states are counted down to −12 eV, or −17 for Sb 5s. A shell may have gaps between its marks, so its centre is a mean and needn't be a level. Weight in a distant band can pull a mark far out, and the centre too.", "The shares of the highest filled and the lowest empty state are means over any states that are degenerate with them. Those within 0.3 eV can differ, since a flatter band nearby can outweigh that state.", "The rest of the states lies in shells that aren't named, such as most elements' outer s, or in no orbital, as between the atoms.", "These states are calculated without spin–orbit coupling, which would split Sb 5p.", "The remaining notes are on the crystal's structure and ground state.", "r²SCAN makes azides too stable beside N₂. So an azide can seem stable though the real one would release energy by giving off N₂.", "In a crystal of molecules, the gap in r²SCAN+rVV10 was typically 35 to 45% narrower than by G₀W₀ in our tests."], "values": {"filled_shells": {"Sb 5s": {"electrons_per_atom": 1.6, "centre_eV": -7.11, "lower_mark_eV": -11.2, "upper_mark_eV": -2.1}, "Sb 5p": {"electrons_per_atom": 1.9, "centre_eV": -3.13, "lower_mark_eV": -7.5, "upper_mark_eV": -0.6}, "C 2p": {"electrons_per_atom": 3.0, "centre_eV": -4.5, "lower_mark_eV": -6.8, "upper_mark_eV": -2.6}, "N 2p": {"electrons_per_atom": 3.4, "centre_eV": -4.38, "lower_mark_eV": -8.1, "upper_mark_eV": -0.5}, "H 1s": {"electrons_per_atom": 0.6, "centre_eV": -4.48, "lower_mark_eV": -7.1, "upper_mark_eV": -3.0}}, "shares_within_0.3_eV_of_the_valence_band_top_percent": {"N 2p": 75, "C 2p": 9, "Sb 5p": 7, "Sb 5s": 3, "H 1s": 2, "the rest": 4}, "shares_within_0.3_eV_of_the_conduction_band_bottom_percent": {"Sb 5p": 58, "N 2p": 23, "H 1s": 2, "C 2p": 1, "the rest": 15}, "shares_of_the_highest_filled_state_percent": {"N 2p": 74, "C 2p": 10, "Sb 5p": 7, "Sb 5s": 4, "H 1s": 2, "the rest": 3}, "shares_of_the_lowest_empty_state_percent": {"Sb 5p": 48, "N 2p": 36, "C 2p": 2, "H 1s": 2, "the rest": 12}}, "structure": {"cell": {"a": 6.589, "b": 6.842, "c": 8.566, "alpha": 98.18, "beta": 97.39, "gamma": 102.18}, "sites": [["Sb", "2i", 0.1426, 0.3401, 0.0063], ["C", "2i", 0.0663, 0.7777, 0.3929], ["C", "2i", 0.2201, 0.7164, 0.2865], ["C", "2i", 0.3461, 0.585, 0.3679], ["C", "2i", 0.3708, 0.9056, 0.2572], ["N", "2i", 0.0613, 0.8605, 0.8652], ["N", "2i", 0.1009, 0.5987, 0.1334], ["N", "2i", 0.2012, 0.7808, 0.8328], ["N", "2i", 0.3308, 0.6995, 0.8041], ["H", "2i", -0.0232, 0.875, 0.3378], ["H", "2i", 0.0437, 0.3569, 0.5877], ["H", "2i", 0.151, 0.8635, 0.5087], ["H", "2i", 0.2429, 0.4436, 0.3833], ["H", "2i", 0.284, 1.0041, 0.2015], ["H", "2i", 0.4268, 0.6651, 0.4863], ["H", "2i", 0.4655, 0.5475, 0.299], ["H", "2i", 0.4655, 0.9939, 0.3689], ["H", "2i", 0.4771, 0.8621, 0.1777]], "relaxed_in": "r²SCAN+rVV10", "starting_structure": "a measured one from the Crystallography Open Database"}, "ground_state": {"method": "r²SCAN+rVV10", "program": "our DFT code", "energy_above_hull_meV_per_atom": 255, "magnetic_order": "none"}, "notes_on_the_results": {"notes": ["The remaining notes are on the crystal's structure and ground state.", "Its volume ends 6% smaller than in the measured structure from which it began. The calculation leaves out thermal and zero-point expansion."]}, "run_times": {"this_property": ["Our DFT code, r²SCAN+rVV10 single point with density of states (36 atoms, 48 k-points, 567-point k-mesh for the density of states): 79 s on 16 vCPUs (AMD EPYC)."]}}